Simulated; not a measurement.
{"property": "formation energy and charge levels of a defect in a 2D semiconductor or insulator", "host": "monolayer antimonene (buckled honeycomb)", "formula": "Sb", "defect": "Te on a site of Sb", "symbol": "Te_Sb", "series": ["Atoms on a site of Sb, in monolayer antimonene, with what is put in changing", "Monolayers with Te on the site of an atom, with the host changing"], "method": "Plane-wave PAW DFT in our DFT code, on a free-standing monolayer that repeats only in its plane, with no symmetry and no vibrations. r²SCAN+rVV10 made 73 rough relaxations in a cell of 24 sites at one k-point, from different sites, remade bonds, random moves and net spins, and from the lowest neutral shapes among 120 relaxations in a learned potential. The search had no starts from the learned potential PET-MAD. In 3,051 other cases its starts gave a neutral form over 0.1 eV (4% of a typical gap) below the other first starts' in 1.0%, and such a form of another defect in 2.4%. That test covered only neutral states. r²SCAN+rVV10 relaxed the lowest few at each charge in the main cell of 72 sites at Γ, and HSE06, which has no dispersion here, relaxed the lowest few of those, and each charge's shape at the next. r²SCAN+rVV10 also tried HSE06's lowest. rev-vdW-DF2 relaxed only r²SCAN+rVV10's lowest, or failing that HSE06's. Each of these three functionals has its own lattice, which is held. Forces were brought under 0.025 eV/Å. The charges from −2 to +2 were tried. The screened hybrid is a single point on HSE06's structure. It is r²SCAN with a share of exact exchange that follows the sheet's calculated screening, from 7% at short range to 100% at long range. Spin–orbit coupling is only in the values that name it, which are single points with any moment along the normal. Each listed charge's lowest state in the main cell was tested by our DFT code's search for lower electronic states. A charged cell is corrected to a lone defect by our own form of the dielectric-slab correction (after Komsa and others, Phys. Rev. X 4, 031044), with r²SCAN+rVV10's static polarisabilities and the far atoms' potentials.", "lab_check_and_known_error": "This kind missed its lab check for levels, sites and ionisation energies, and passed it for the type of doping. The levels were measured by tunnelling in Mo and W dichalcogenides on substrates, while these sheets are free, and are themselves uncertain by 0.1 to 0.35 eV. With spin–orbit shifts added, HSE06's one-electron levels missed 21 measured depths by 0.30 eV on average (14% of the gap, against a mark of 10%), mostly by being shallower, and ordered 87% of clearly different pairs rightly. Its charge transition levels missed 12 by 0.29 eV (15%), the screened hybrid's by 0.27 (14%), and both ordered only 55% rightly. HSE06 had the measured type of doping in 24 of 26 cases, and the site, shape or spin in 10 of 14, some of them measured on thicker crystals, and two hosts' ionisation energies missed by 3% on average. Before doubtful measurements were set aside those were 25 of 29, 10 of 15 and, for three hosts, 6%. No formation energy was checked against a measurement. In r²SCAN+rVV10, and mostly in Mo and W dichalcogenides, a cell about twice as large moved formation energies and levels by 0.02 eV on average (under 1% of the mean energy or gap), though a shallow carrier's can move by 0.2. In that functional VASP repeated 49 formation energies to 0.02 eV on average (0.7% of their mean size), and 99 levels to under 0.01 eV (0.3% of the gap). In 59 cases from across this kind, a search with three times the starts found an HSE06 state that was over 0.1 eV lower (4% of a typical gap) at 10 of 195 charges, by up to 0.85 eV, though at none in a Mo or W dichalcogenide.", "definitions": "A defect counts as named while its guests stay near their sites and no other atom leaves its own by most of a bond. Other defects of the same atoms, such as swaps, weren't searched in full. Charge transition levels are thermodynamic, between the lowest shapes and spins found at each charge, and include the weakly screened energy of charging a sheet in vacuum. Of the band gaps, only the screened hybrid's and G₀W₀'s have that energy too, so a level just beyond another method's edge (a negative depth) can be inside a free sheet's gap. The screened hybrid's depths can be a few tenths of an eV too large, as its gap is mostly wider than G₀W₀'s and lacks spin–orbit coupling. A substrate or a dielectric would narrow the gap, and make donors and acceptors shallower. A carrier spreads over the cell if its mean weight on the outer half of the atoms is over 60% of that on all. A charge that is only such a carrier isn't counted, and a method that doesn't hold a charge has no value for its levels. A defect that is positive at mid-gap acts as a donor, and one that is negative as an acceptor, while a neutral one may still be a deep trap. There two charges are given where a level lies within 0.1 eV, and a neutral defect's spread carrier counts as given up. The screening length is 2π times the in-plane polarisability. One-electron levels are Kohn–Sham eigenvalues above that method's valence band, aligned by the far atoms with no charge correction. They're among the ten bands on either side of the last filled one, less those that spread over the cell. Without spin or spin–orbit coupling each holds two electrons. HSE06's solid reservoirs have r²SCAN+rVV10's cells, which are scaled to its own minimum unless they hold layers, chains or molecules. In a limit that is rich in one of the host's elements, the monolayer sets the other's, and no further compound is considered. A method in which the monolayer is unstable against its elements has no such limits. Heights count from the bent sheet, and nearest atoms are in Å from the defect's middle, with z along the normal. Moments are Hirshfeld's. A small v is a vacancy.", "notes": ["At the charge +2, r²SCAN+rVV10 didn't hold a further hole at the defect.", "At the charge -2, r²SCAN+rVV10 didn't hold a further electron at the defect."], "host_values": {"lattice_constants_Å": {"HSE06": [4.08], "r²SCAN+rVV10": [4.071], "rev-vdW-DF2": [4.098]}, "bonds_in_HSE06_Å": {"Sb–Sb": [2.85]}, "band_gap_eV": {"HSE06": 1.8, "screened hybrid": 2.53, "r²SCAN+rVV10": 1.5, "rev-vdW-DF2": 1.22, "r²SCAN+rVV10 with spin–orbit coupling": 1.23, "G₀W₀ from r²SCAN, on HSE06's structure": 2.48}, "valence_band_from_the_vacuum_eV": {"HSE06": -5.24, "screened hybrid": -5.63, "r²SCAN+rVV10": -5.07, "rev-vdW-DF2": -4.96, "r²SCAN+rVV10 with spin–orbit coupling": -4.8}, "static_screening_length_in_r²SCAN+rVV10_Å": 31.1}, "formation_energy_when_neutral_eV": {"from solid Te (P3_121) and solid Sb (R-3m)": {"HSE06": 0.59, "r²SCAN+rVV10": 0.59, "rev-vdW-DF2": 0.6}, "with Sb from the monolayer itself": {"HSE06": 0.65, "r²SCAN+rVV10": 0.78, "rev-vdW-DF2": 0.8}}, "charge_with_the_Fermi_level_at_mid_gap": {"HSE06": "0", "screened hybrid": "0", "r²SCAN+rVV10": "0", "rev-vdW-DF2": "0"}, "charges_stable_within_the_gap": {"HSE06": [1, 0, -1], "screened hybrid": [1, 0, -1]}, "charge_transition_levels": [{"transition": "(+1/0)", "from_the_vacuum_eV": {"HSE06": -4.48, "screened hybrid": -4.57, "r²SCAN+rVV10": -4.53, "rev-vdW-DF2": -4.5, "r²SCAN+rVV10 with spin–orbit coupling": -4.53}, "above_the_valence_band_eV": {"HSE06": 0.76, "screened hybrid": 1.06, "r²SCAN+rVV10": 0.54, "rev-vdW-DF2": 0.46, "r²SCAN+rVV10 with spin–orbit coupling": 0.27}, "below_the_conduction_band_eV": {"HSE06": 1.04, "screened hybrid": 1.47, "r²SCAN+rVV10": 0.96, "rev-vdW-DF2": 0.76, "r²SCAN+rVV10 with spin–orbit coupling": 0.96}}, {"transition": "(0/-1)", "from_the_vacuum_eV": {"HSE06": -3.72, "screened hybrid": -3.7, "r²SCAN+rVV10": -3.72, "rev-vdW-DF2": -3.84, "r²SCAN+rVV10 with spin–orbit coupling": -3.73}, "above_the_valence_band_eV": {"HSE06": 1.52, "screened hybrid": 1.93, "r²SCAN+rVV10": 1.35, "rev-vdW-DF2": 1.11, "r²SCAN+rVV10 with spin–orbit coupling": 1.07}, "below_the_conduction_band_eV": {"HSE06": 0.28, "screened hybrid": 0.6, "r²SCAN+rVV10": 0.15, "rev-vdW-DF2": 0.11, "r²SCAN+rVV10 with spin–orbit coupling": 0.16}}], "agreement_of_the_methods": "HSE06, r²SCAN+rVV10 and rev-vdW-DF2 agree on the sign of the formation energy from the elements, and span 0.01 eV, or 2% of the largest. HSE06, screened hybrid, r²SCAN+rVV10 and rev-vdW-DF2 agree on its charge at mid-gap. From the vacuum, the 4 functionals' (+1/0) levels span 0.09 eV, or 5% of HSE06's gap. From the vacuum, the 4 functionals' (0/-1) levels span 0.14 eV, or 8% of HSE06's gap.", "states": [{"charge": 1, "method": "HSE06", "net_spin_μB": 0, "structure": "One Te lies 0.09 Å inwards from a site of Sb, with 3 Sb at 2.85 Å. The sheet bends by 0.1 Å across the cell.", "Bader_charges_e": ["Te -0.27"], "one_electron_levels_in_the_gap_eV": {"HSE06": ["1.46: empty, 87% on Sb, 13% on Te", "1.60 (×2): empty, 87% on Sb, 13% on Te"], "r²SCAN+rVV10 with spin–orbit coupling": ["0.87 (×2): empty", "0.97 (×2): empty", "1.01 (×2): empty"]}, "charge_correction_eV": 0.61, "nearest_atoms": ["Te 0.00 0.00 0.81", "Sb 2.11 -1.21 -0.67", "Sb 0.00 2.44 -0.67", "Sb -2.11 -1.21 -0.68", "Sb -4.12 0.02 0.92", "Sb -2.07 3.56 0.93", "Sb 2.04 -3.57 0.93", "Sb 4.12 0.02 0.94", "Sb -2.04 -3.57 0.92", "Sb 2.07 3.56 0.93"]}, {"charge": 0, "method": "HSE06", "net_spin_μB": 1, "structure": "One Te lies 0.33 Å outwards and 0.21 Å sideways from a site of Sb, with 2 Sb at 2.80 Å. From it, that site's other neighbours are 1 Sb at 3.57 Å. The sheet bends by 0.3 Å across the cell.", "largest_moments_μB": ["Sb 0.61", "Te 0.15"], "Bader_charges_e": ["Te -0.36"], "one_electron_levels_in_the_gap_eV": {"HSE06": ["0.40: up, filled, 81% on Sb, 19% on Te", "1.51: down, empty, 90% on Sb, 10% on Te"], "r²SCAN+rVV10 with spin–orbit coupling": ["0.18: filled", "0.97: empty"]}, "nearest_atoms": ["Te 0.00 0.00 1.33", "Sb 0.16 2.21 -0.38", "Sb -1.82 -1.23 -0.40", "Sb 2.42 -1.39 -0.89", "Sb -3.98 -0.12 1.09", "Sb -1.89 3.51 1.10", "Sb 4.27 -0.15 0.86", "Sb 2.27 -3.62 0.84", "Sb 2.28 3.43 1.07", "Sb -1.83 -3.69 1.05"]}, {"charge": -1, "method": "HSE06", "net_spin_μB": 0, "structure": "One Te lies 0.64 Å outwards and 0.33 Å sideways from a site of Sb, with 2 Sb at 2.79 Å. From it, that site's other neighbours are 1 Sb at 4.32 Å. The sheet bends by 0.4 Å across the cell.", "Bader_charges_e": ["Te -0.39"], "one_electron_levels_in_the_gap_eV": {"HSE06": ["0.91: filled, 98% on Sb"], "r²SCAN+rVV10 with spin–orbit coupling": ["0.59 (×2): filled"]}, "charge_correction_eV": 0.59, "nearest_atoms": ["Te 0.00 0.00 1.70", "Sb 1.62 -1.26 -0.19", "Sb -0.28 2.03 -0.19", "Sb -2.78 -1.60 -1.19", "Sb 3.87 -0.20 1.19", "Sb 1.76 3.46 1.19", "Sb -2.32 -3.54 0.80", "Sb -4.23 -0.24 0.80", "Sb -2.41 3.40 1.14", "Sb 1.74 -3.78 1.14"], "next_states_found": [{"higher_by_eV": {"HSE06": 0.48}, "net_spin_μB": 2, "structure": "One Te lies 0.06 Å inwards and 0.14 Å sideways from a site of Sb, with 3 Sb at 2.76 and 3.19 (×2) Å. The sheet bends by 0.2 Å across the cell."}]}], "lowest_neutral_shapes_of_the_search": [{"method": "r²SCAN+rVV10, roughly, in the small cell", "above_the_lowest_eV": 0.0, "net_spin_μB": 1, "structure": "One Te lies 0.26 Å outwards and 0.16 Å sideways from a site of Sb, with 2 Sb at 2.81 Å. From it, that site's other neighbours are 1 Sb at 3.52 Å."}, {"method": "r²SCAN+rVV10, roughly, in the small cell", "above_the_lowest_eV": 0.57, "net_spin_μB": 1, "structure": "One Te lies 0.18 Å inwards from a site of Sb, with 2 Sb at 2.81 Å. From it, that site's other neighbours are 1 Sb at 3.45 Å. Of the host's atoms, these have drawn together: Sb–Sb from 4.07 to 3.08 Å. Of the host's atoms, these have drawn apart: Sb–Sb from 2.86 to 3.72 Å. The sheet bends by 0.2 Å across the cell."}, {"method": "r²SCAN+rVV10, roughly, in the small cell", "above_the_lowest_eV": 0.61, "net_spin_μB": 1, "structure": "One Sb lies 0.24 Å beyond the sheet's outer plane of atoms, in a hollow, with 1 Te at 2.78 Å and 2 Sb at 2.89 Å. One Te lies 0.65 Å beyond the sheet's outer plane of atoms, bridging two atoms, with 2 Sb at 2.78 and 2.83 Å. A site of Sb is empty, and around it Sb–Sb is 4.47 Å, against 4.07 Å in the perfect sheet. A site of Sb is empty, and around it Sb–Sb is 4.89 Å, against 4.07 Å in the perfect sheet. Those two sites are 2.85 Å apart. The sheet bends by 0.3 Å across the cell."}], "run_times": ["r²SCAN+rVV10 single point in our DFT code (24 atoms): 11 s on 4 vCPUs (AMD EPYC).", "r²SCAN+rVV10 rough relaxations of the search, up to eight in turn, in our DFT code, 19 runs (24 atoms): 59 to 2,318 s each on 4 vCPUs (AMD EPYC 9755).", "relaxations with a learned potential, and not DFT (24 atoms): 5 s on one shared H100.", "r²SCAN+rVV10 single point in our DFT code, 5 runs (72 atoms): 31 to 125 s each on 16 vCPUs (AMD EPYC, AMD EPYC 9755, Intel Xeon 6975P-C).", "r²SCAN+rVV10 relaxation in our DFT code, 10 runs (72 atoms): 140 to 960 s each on 16 vCPUs (AMD EPYC 9755).", "HSE06 single point in our DFT code (72 atoms): 15 s on one H200.", "HSE06 relaxation in our DFT code, 9 runs (72 atoms): 14 to 44 s each on one H100.", "HSE06 search for a lower electronic state in our DFT code, 3 runs (72 atoms): 25 to 33 s each on one H100.", "r²SCAN+rVV10 search for a lower electronic state in our DFT code, 3 runs (72 atoms): 196 to 221 s each on 16 vCPUs (AMD EPYC 9755, Intel Xeon 6975P-C).", "screened hybrid single point in our DFT code (72 atoms): 30 s on one H200.", "screened hybrid single point with a search for a lower electronic state in our DFT code, 3 runs (72 atoms): 42 to 100 s each on one H100.", "rev-vdW-DF2 single point in our DFT code (72 atoms): 29 s on 16 vCPUs (AMD EPYC).", "rev-vdW-DF2 relaxation with a search for a lower electronic state in our DFT code, 3 runs (72 atoms): 46 to 350 s each on 16 vCPUs (AMD EPYC 9755, Intel Xeon 6975P-C).", "r²SCAN+rVV10 spin–orbit single point in our DFT code (72 atoms): 15 s on one H200.", "r²SCAN+rVV10 spin–orbit single point with a search for a lower electronic state in our DFT code, 3 runs (72 atoms): 15 to 26 s each on one H100."]}